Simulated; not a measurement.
{"film": "amorphous In–Ga–Zn oxide (In:Ga:Zn = 2:1:1)", "defect": "one added H", "method": "Plane-wave PAW DFT in VASP 6.6.1, with the potentials In_d, Ga_d_GW, Zn, O and H, at 450 eV, in a periodic amorphous cell of about 72 metal atoms, made self-consistent at the one k-point (¼, ¼, ¼). Each run begins with a rough one in PBEsol, which in a charged cell gives a BRMIX warning, as it starts from neutral atoms. Every run is a single point at a structure that r²SCAN relaxed in our DFT code, in a cell that a learned potential had quenched. A defect's structure is a minimum from a search about one site. It needn't be the lowest there, nor its charge the stable one. The cell has one defect for about 100 O, and a uniform background cancels any charge. Its O are matched to the perfect film's by the least movement, which also names any vacant site, and a distance from the defect is from the nearest of that site and its H. r²SCAN and LAK are meta-GGAs, and HSE06 is a screened hybrid. A quadrupole coupling, as NMR sees it, is C_Q = eQV_zz/h, where V_zz is the largest principal value in size of the electric field gradient at the nucleus, with the atoms at rest and no spin. η is that tensor's asymmetry, from 0 to 1, and near 1 the sign of C_Q means little. Q is 2.85783 for ²H, −25.58 for ¹⁷O, 772 for ¹¹⁵In, 107 for ⁷¹Ga and 122 for ⁶⁷Zn, in mb (Pyykkö, Mol. Phys. 116, 1328, 2018), the last good to 8%. The cores are frozen, so their polarisation is left out. The atoms described are any H, any hydroxyl's O, the nearest metal to any H on metal and, where electrons are trapped, the nearby metal or pair of metals whose spheres gain most s electrons in r²SCAN. Beside an H, those must also match the metals that hold the electrons in our DFT code. If that leaves no O or no metal, the most changed one is added, which is that within 4 Å whose 1s level the defect moves most, up or down. In, Ga and Zn count as bonded to O within 2.65, 2.35 and 2.5 Å, and to H within 2.45, 2.2 and 2.25, and H to O within 1.3.", "film's_making": "The film is modelled by 8 cubic, periodic and stoichiometric cells of 171 atoms, with no surface and no hydrogen of their own. A learned potential cooled each from a melt, at 10 K/ps from 1,900 to 700 K, at no pressure. r²SCAN relaxed the cells to zero pressure, though a cube keeps a shear stress of about 1 GPa, and aged them: it put a vacancy (neutral, and +2) or a proton at each O, or a hydride beside each metal atom, relaxed, undid that and relaxed again, and kept any form that was over 0.04 eV lower with no O–O or metal–metal bond. A wider search can still find lower ones. A sputtered or ALD film isn't made so, and its structure may differ.", "known_errors": "Against PySCF's r²SCAN with all electrons in 11 small molecules, the gradients at In, Ga and Zn were on average 10 to 12% too small with the usual potentials, and 2 to 4% with semicore ones, which free the next s and p shells. With either they were about 4% too small at O, and 3% too large at H. In four cells of amorphous InGaZnO₄, semicore potentials raised In's by 10%, Ga's by 9% and Zn's by 4%. No value here is corrected for that. In five defects' cells with the usual potentials, a cutoff of 600 eV or four k-points moved an element's in r²SCAN by under 1% on average. No larger cell was tried, and no second code has repeated a film.", "lab_check": "Against seven measured couplings of Zn, Ga and O in crystalline oxides and hydroxides, r²SCAN's median miss was 20%, which misses our bar of 15%, LAK's 20% and HSE06's 18%. r²SCAN's were 20 to 26% too small at three Ga, 43% at the one Zn, and up to 17% too large at three O. With semicore potentials, which we tried afterwards, its median miss was 18%. We found none at In or H, or in a film.", "series": "Quadrupole couplings: added H atoms in amorphous In–Ga–Zn oxide (In:Ga:Zn = 2:1:1)", "cell": {"name": "cell 6, site 140", "atoms_with_no_defect": "In36 Ga18 Zn18 O99", "side_Å": 13.0, "film's_density_g/cm³": 6.1}, "charge": "−1", "hydrogen_is": "H on metal", "atoms_within_4_Å_of_the_defect_or_described_below,_by_their_numbers_in_this_cell,_xyz_in_Å": "H 171: 0.00 0.00 0.00; Zn 69: -1.66 0.26 -0.06; Zn 64: 1.49 0.78 0.15; In 9: 1.05 -2.07 0.94; O 140: -0.04 -2.42 -0.85; O 111: -1.55 2.14 0.21; O 160: 2.54 -0.83 0.14; O 109: 1.11 1.36 2.04; O 101: -0.51 -1.56 2.23; O 170: 0.79 -0.06 -2.80; O 162: -2.21 -0.10 -1.97; O 110: 1.51 2.46 -0.79; Ga 40: 0.96 -1.80 -2.21; O 166: -2.75 -1.26 0.49; Zn 60: -2.15 -2.05 -1.20; In 35: -0.61 2.59 1.94; In 20: 0.34 -0.16 3.55; Ga 44: -2.33 -1.96 2.14; Ga 39: 0.93 2.57 -2.61; O 115: -1.24 1.34 3.51", "about_this_form": ["This form came from a search for H on metal, which usually isn't the lowest at this charge: in r²SCAN a hydroxyl beside a metal–metal bond is often lower."], "nuclei": [{"nucleus": "²H of atom 171", "is": "an H on metal", "neighbours_(and_how_many_O_each_metal_has)": "Zn at 1.68 Å (3 O), Zn at 1.69 Å (3 O); nearest O at 2.56 and 2.65 Å", "C_Q_MHz": {"r²SCAN": 0.073, "LAK": 0.074, "HSE06": 0.076}, "η": {"r²SCAN": 0.26, "LAK": 0.27, "HSE06": 0.24}}, {"nucleus": "¹⁷O of atom 160", "is": "the most changed O within 4 Å", "neighbours_(and_how_many_O_each_metal_has)": "Zn at 1.92 Å (3 O), In at 2.10 Å (5 O), In at 2.12 Å (6 O)", "from_the_defect_Å": 2.68, "in_the_perfect_film": "Zn at 1.84 Å (3 O), In at 2.10 Å (5 O), In at 2.16 Å (6 O)", "moved_from_there_Å": 0.02, "in_the_perfect_film_in_r²SCAN": {"C_Q_MHz": 5.07, "η": 0.18}, "C_Q_MHz": {"r²SCAN": 4.77, "LAK": 4.43, "HSE06": 4.99}, "η": {"r²SCAN": 0.47, "LAK": 0.45, "HSE06": 0.52}}, {"nucleus": "⁶⁷Zn of atom 69", "is": "the nearest metal to an H on metal", "neighbours": "O at 1.90, 1.95 and 2.02 Å; H at 1.68 Å; nearest metal Zn at 2.63 Å", "from_the_defect_Å": 1.68, "in_the_perfect_film": "O at 1.86, 1.86, 2.05 and 2.09 Å; nearest metal Zn at 2.68 Å", "moved_from_there_Å": 0.78, "in_the_perfect_film_in_r²SCAN": {"C_Q_MHz": -36.8, "η": 0.13}, "C_Q_MHz": {"r²SCAN": -23.3, "LAK": -23.3, "HSE06": -24.2}, "η": {"r²SCAN": 0.41, "LAK": 0.45, "HSE06": 0.44}}], "other_atoms_within_4_Å": {"columns": "the atom (and its neighbours), its distance from the defect in Å, C_Q in MHz in the perfect film in r²SCAN, the same here in r²SCAN, LAK and HSE06, and η here in r²SCAN", "rows": ["Zn 64 (3 O and 1 H, was 3 O) 1.69 53.2 -18.6 -18.4 -19.2 0.56", "In 9 (5 O) 2.50 182 159 158 166 0.05", "O 140 (InGaZn) 2.56 5.22 5.26 5.00 5.42 0.36", "O 111 (In2Zn) 2.65 3.10 3.02 2.67 3.22 0.64", "O 109 (In3Zn) 2.69 0.88 1.12 1.04 1.15 0.39", "O 101 (In2Ga) 2.77 4.75 5.16 4.83 5.38 0.30", "O 170 (In2Ga) 2.91 3.79 4.08 3.86 4.25 0.24", "O 162 (InGaZn2) 2.96 4.40 3.33 3.16 3.52 0.82", "O 110 (Ga2Zn) 2.99 4.87 5.02 4.69 5.20 0.63", "Ga 40 (4 O) 3.01 24.3 24.7 24.8 25.7 0.83", "O 166 (GaZn2) 3.06 3.98 4.18 3.98 4.26 0.86", "Zn 60 (5 O) 3.20 -18.2 -23.5 -24.0 -24.4 0.36", "In 35 (5 O) 3.30 272 279 275 295 0.77", "In 20 (6 O) 3.57 138 128 126 133 0.89", "Ga 44 (4 O) 3.72 -11.9 -13.3 -13.4 -13.9 0.38", "Ga 39 (4 O) 3.77 21.3 22.6 22.6 23.2 0.67", "O 115 (In3Zn) 3.95 -1.55 -1.63 -1.58 -1.71 0.89"]}, "run_times": ["r²SCAN ground state, with core levels and field gradients, in VASP, 2 runs (171 to 172 atoms): 441 to 719 s each on 16 vCPUs (AMD EPYC).", "LAK ground state, with core levels and field gradients, in VASP (172 atoms): 709 s on 16 vCPUs (AMD EPYC).", "HSE06 ground state, with core levels and field gradients, in VASP (172 atoms): 4,822 s on 16 vCPUs (AMD EPYC)."]}